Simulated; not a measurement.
{"formula": "CsGd2Cu3S5", "space_group": "Cmcm", "property": "magnetic ground state among collinear orders", "method": {"name": "r²SCAN", "program": "dft", "known_error": "On compounds whose moments are Gd's in our tests, it told rightly whether a magnet has a net moment or is an antiferromagnet in 74 of 88, and gave a net moment to 14 of the 68 antiferromagnets. Its competing phases and elements may have used any of our builds. Put on one zero, their energies agreed within 0.13 meV per atom in nine of ten, but about one magnetic run in fifty ended in another state."}, "notes": ["The moments are spins alone, and a site's is that within a sphere whose radius is about 0.4 of its atom's shortest bond.", "The gap in r²SCAN is typically 20 to 30% too narrow, by our tests."], "caution": "Some of these results are doubtful; see the notes after them.", "structure": {"cell": {"a": 3.98, "b": 14.059, "c": 17.032}, "sites": [["Cs", "4c", 0, 0.0627, 0.25], ["Gd", "8f", 0, 0.1924, 0.5913], ["Cu", "4c", 0, 0.34, 0.25], ["Cu", "8f", 0, 0.4167, 0.5352], ["S", "4c", 0, 0.7713, 0.25], ["S", "8f", 0, 0.1667, 0.0678], ["S", "8f", 0, 0.4391, 0.1065]], "relaxed_in": "r²SCAN", "starting_structure": "a calculated one from the Open Quantum Materials Database"}, "values": {"magnetic_order": "antiferromagnetic", "kind_of_order_is_decided_in_this_method": true, "net_moment_μB_per_formula_unit": 0.0, "site_moments_μB": {"Gd": [6.95, -6.95]}, "list_of_orders": [{"order": "the ground state's order (spins opposed in all of the Gd–Gd pairs at 3.98 Å, half at 4.03 Å, all at 5.40 Å and all at 6.24 Å)", "energy_meV_per_magnetic_atom": -2.7}, {"order": "spins opposed in all of the Gd–Gd pairs at 3.98 Å, half at 4.03 Å, all at 5.40 Å and none at 6.24 Å", "energy_meV_per_magnetic_atom": -2.6}, {"order": "spins opposed in none of the Gd–Gd pairs at 3.98 Å, all at 4.03 Å, all at 5.40 Å and none at 6.24 Å", "energy_meV_per_magnetic_atom": -2.5}, {"order": "spins opposed in none of the Gd–Gd pairs at 3.98 Å, all at 4.03 Å, all at 5.40 Å and all at 6.24 Å", "energy_meV_per_magnetic_atom": -2.4}, {"order": "parallel spins", "energy_meV_per_magnetic_atom": 0}]}, "ground_state": {"method": "r²SCAN", "program": "dft", "energy_above_hull_meV_per_atom": 6}, "notes_on_the_results": {"notes": ["By their coarse meshes of k-points, the list's energies can be several meV off.", "Spins are opposed in all of the Gd–Gd pairs at 3.98 Å and in half at 4.03 Å. The pairs that S bridges at over 140° are Gd–S–Gd at 5.40 Å (159°), all opposed.", "This is the lowest state found from 13 collinear starts. The list's distances and energies, per Gd, are from rougher runs with fewer k-points, on the structure relaxed from parallel spins. With the full k-points, and relaxed only where that promised a gain, this state lies 2.5 meV per Gd below parallel spins. Relaxing this order promised next to no gain, so its structure is the one to which the parallel start relaxed. The list leaves out further states, from −2.3 up."]}}